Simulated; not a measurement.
{"film": "amorphous TiSi₂O₆", "guest": "La", "charge": "+3", "method": "Plane-wave PAW DFT in our DFT code, at Γ, in fixed periodic cells with one added atom of the guest. Many starts were proposed by a learned potential, and r²SCAN found every structure here, with a cutoff of 330 eV, coarse grids and a held total spin. Energies are single points at those structures, with a free spin and the program's search for lower electronic states, in r²SCAN, r²SCAN+rVV10 and PBEsol at 570 eV, and in HSE06 and DD-PBE0 at 510 eV. (The cutoffs are smooth, and the program's warnings quote their upper ends, 10% higher.) Another method may prefer another site, spin or path than r²SCAN's. DD-PBE0 is PBE0 with 1/ε∞ of exact exchange, here 0.37. A full shell with a wide gap was tested for a magnetic state only in r²SCAN. There is no spin–orbit coupling, and no thermal or zero-point term. A cell's highest filled and lowest empty Kohn–Sham levels are given where they lie at the guest, shifted for its images, which can put them outside the gap.", "cells": "The film is modelled by 5 periodic cells, with no surface, which were chosen from 8 for a low energy and a wide gap. They were quenched from the melt, with springs to keep hot anions from pairing: 3 by the learned potential NEP89, under 1 GPa, at a median of about 10 K/ps and 2 by the learned potential PET-MAD-S 1.6 at a median of about 300 K/ps. The learned potential PET-MAD-S 1.6 then annealed each briefly and kept whichever of 210 or more local disturbances lowered it, and r²SCAN+rVV10 relaxed it to zero stress. This record uses 2 of them.", "check_against_measurements": "This film and charge haven't been checked. In the method's main check, which it missed, singly charged ions' barriers in SiO₂ and As₂Se₃ were about a quarter too low. Six looser comparisons were from 56% too low to 31% too high, and four disputed or doubtful measurements were missed by factors of 2 to 9.", "known_errors": "Cells' barriers scatter by a median 21% of their mean. A missed chain leaves a barrier too high, and a missed site too low. Searched twice as hard from another seed, 11 barriers under 2.8 eV moved by a mean of 7% (37% at worst). Higher ones are usually too high: 11 moved by a mean of 12% (39% at worst), mostly downwards. The RPA, at r²SCAN's structures, differed from 113 full shells' barriers by a mean of 4%, and VASP's r²SCAN from 14 barriers by 1%. In cells four times as large, 9 barriers at charge +1 moved by a mean of 1.4%, and 3 other saddles weren't found again. Real films have rarer and deeper traps, and other defects, than a few small cells do.", "film_alone": {"atoms_in_a_cell": {"O": 72, "Si": 24, "Ti": 12}, "density_g_per_cm3": 2.47, "r²SCAN_permittivity_at_Γ_as_a_median_of_three_cells": {"static": 5.7, "optical": 2.7}, "gap_at_Γ_eV": {"r²SCAN": 3.78, "r²SCAN+rVV10": 3.78, "PBEsol": 3.38, "HSE06": 5.08, "DD-PBE0": 7.1}}, "definitions": "A cell's barrier is the highest top on the lowest chain of hops found that takes the guest from its lowest site to a site at least 10 Å away, and counts from the lowest site. The search, in r²SCAN, pulled the guest from the low sites in many directions, ran elastic bands between some of them, converged the saddles that mattered, and relaxed to both sides of each. The other methods were run only at the first site and r²SCAN's one or two highest tops, so they can miss their own highest. It's that atom's own barrier, with no field and no other defect. The charge is the whole cell's, and the barrier has no correction for its images. The film's strain energy is that of its atoms as they stand, with the guest taken away, over the untouched film. Its lasting change compares the last site with the first, each emptied and relaxed. Two of the film's atoms count as bonded up to 0.33 Å over their covalent radii's sum, unless both are Si, Ge, B or P and they share two or more N, O or C neighbours. A bond is listed as broken or made only if their distance also changes by over 0.5 Å, and a metal's contacts with metals, Si or Ge aren't listed.", "this_charge's_mean_energy_over_the_stablest_at_mid-gap_eV": {"r²SCAN": 0.0, "HSE06": 0.0}, "mean_barrier_eV": {"r²SCAN": 2.53, "r²SCAN+rVV10": 2.54, "PBEsol": 2.43, "HSE06": 2.57, "DD-PBE0": 2.67}, "methods_spread_percent_of_r²SCAN's": 9, "methods_agree_on_the_cells'_order": true, "rates": {"about": "log₁₀ of the rate a second of such a move, from each method's mean barrier, with an assumed prefactor of 10¹³ a second, no field, and the film and the charge unchanged. An error of 0.2 eV is 1.5 powers of ten at 400 °C.", "100 °C": {"r²SCAN": -21.2, "r²SCAN+rVV10": -21.3, "PBEsol": -19.8, "HSE06": -21.7, "DD-PBE0": -23.1, "r²SCAN's_slowest_and_fastest_cells": [-25.3, -17.0]}, "400 °C": {"r²SCAN": -5.9, "r²SCAN+rVV10": -6.0, "PBEsol": -5.2, "HSE06": -6.2, "DD-PBE0": -7.0, "r²SCAN's_slowest_and_fastest_cells": [-8.2, -3.6]}}, "by_cell": {"cell 1": {"search": "12 paths that a learned potential proposed, 451 pulls and 12 bands met 111 sites and 34 converged saddles, in 15,011 force calls, of which the last 4,731 gained little or nothing. It had gone on from a lower site that was found after it first ended.", "barrier_eV": {"r²SCAN": 2.83, "r²SCAN+rVV10": 2.89, "PBEsol": 2.82, "HSE06": 2.83, "DD-PBE0": 2.96}, "r²SCAN": {"lowest_site": {"film's_bonds_changed": {"broken": {"Ti–O": 2}, "made": {"Ti–O": 4}}, "neighbours_Å": "O 2.17, O 2.44, O 2.49, O 2.58, O 2.65, O 2.74, O 2.76, O 3.19", "guest's_Bader_charge_e": 2.25, "cell's_moment_μB": 0, "highest_filled_level": {"over_the_film's_valence_edge_eV": -1.65, "share_on_the_guest": 0.03}, "film's_strain_energy_eV": 4.4, "atoms_within_3.6_Å_of_the_guest_xyz": "O -1.82 -1.16 0.19; O 1.73 0.60 1.60; O 1.13 -0.93 -2.01; O 0.45 -1.38 2.13; O -1.91 1.60 -0.89; O 1.29 1.71 -1.72; O 0.56 -2.69 -0.28; O -1.57 -0.13 -2.77; Si 0.66 -2.50 -1.87; Si 1.38 -0.37 3.07; O -1.98 2.41 1.57; Si -2.97 1.84 0.41; Ti 1.67 0.47 -3.08; Ti 0.35 -3.18 1.52; Si -2.09 1.39 -2.53; Si -3.32 -1.11 0.75"}, "highest_top": {"distance_from_the_lowest_site_Å": 5.9, "film's_bonds_changed_since_then": {"broken": {"Ti–O": 3}, "made": {"Ti–O": 1}}, "neighbours_Å": "O 2.39, O 2.39, O 2.44, O 2.73, O 2.80, O 2.88", "guest's_Bader_charge_e": 2.38, "cell's_moment_μB": 0, "lowest_empty_level": {"over_the_film's_valence_edge_eV": 1.05, "share_on_the_guest": 0.98}, "film's_strain_energy_eV": 3.17, "atoms_within_3.6_Å_of_the_guest_xyz": "O 2.24 0.76 -0.28; O -1.25 -1.34 1.54; O -2.42 -0.07 -0.32; O 0.86 1.15 -2.32; O 0.70 2.69 -0.31; O 2.33 -1.66 0.31; Si 1.80 2.01 -1.28; Si -2.84 -0.76 1.17; Si 3.40 -0.42 -0.02"}, "hops": [{"top_eV": 0.31, "neighbours_at_the_top_Å": "O 2.16, O 2.44, O 2.45, O 2.57, O 2.61, O 2.92, O 2.94, O 3.24", "next_site_eV": 0.11, "neighbours_there_Å": "O 2.17, O 2.45, O 2.52, O 2.56, O 2.61, O 2.85, O 2.94, O 3.27", "guest_moves_Å": 0.2, "film's_largest_move_Å": 1.5}, {"top_eV": 1.62, "neighbours_at_the_top_Å": "O 2.29, O 2.37, O 2.46, O 2.53, O 2.65, O 2.81, O 3.06", "next_site_eV": 1.36, "neighbours_there_Å": "O 2.31, O 2.48, O 2.52, O 2.58, O 2.58, O 2.73, O 2.77, O 2.94", "guest_moves_Å": 2.1, "film's_largest_move_Å": 1.1}, {"top_eV": 1.59, "neighbours_at_the_top_Å": "O 2.32, O 2.39, O 2.44, O 2.50, O 2.61, O 2.77, O 3.23", "next_site_eV": 1.26, "neighbours_there_Å": "O 2.38, O 2.57, O 2.60, O 2.61, O 2.70, O 2.75, O 2.98, O 3.06", "guest_moves_Å": 2.9, "film's_largest_move_Å": 1.0, "lesser_sites_passed": 2}, {"top_eV": 2.83, "neighbours_at_the_top_Å": "O 2.39, O 2.39, O 2.44, O 2.73, O 2.80, O 2.88", "next_site_eV": 0.58, "neighbours_there_Å": "O 2.26, O 2.56, O 2.62, O 2.62, O 2.70, O 2.80, O 2.82, O 3.17", "guest_moves_Å": 4.8, "film's_largest_move_Å": 0.8, "lesser_sites_passed": 1}, {"top_eV": 2.82, "neighbours_at_the_top_Å": "O 2.34, O 2.36, O 2.43, O 2.66, O 2.70, O 2.72, O 3.10", "next_site_eV": 1.33, "neighbours_there_Å": "O 2.51, O 2.53, O 2.55, O 2.57, O 2.62, O 2.63, O 2.72, O 3.04, O 3.30", "guest_moves_Å": 5.9, "film's_largest_move_Å": 1.2, "lesser_sites_passed": 2}, {"top_eV": 2.52, "neighbours_at_the_top_Å": "O 2.46, O 2.50, O 2.51, O 2.54, O 2.68, O 2.81", "next_site_eV": 2.39, "neighbours_there_Å": "O 2.45, O 2.50, O 2.51, O 2.60, O 2.77, O 2.94, O 3.01, O 3.07", "guest_moves_Å": 3.5, "film's_largest_move_Å": 0.5}], "film's_bonds_changed_at_the_end": {"broken": {"Ti–O": 5}, "made": {"Ti–O": 3}}, "lasting_change_in_the_film_eV": 0.02}}, "cell 2": {"search": "228 pulls and 18 bands met 68 sites and 19 converged saddles, in 8,475 force calls, of which the last 3,869 gained little or nothing.", "barrier_eV": {"r²SCAN": 2.22, "r²SCAN+rVV10": 2.19, "PBEsol": 2.03, "HSE06": 2.31, "DD-PBE0": 2.38}, "r²SCAN": {"lowest_site": {"film's_bonds_changed": {"broken": {"Ti–O": 3}, "made": {"Ti–O": 5}}, "neighbours_Å": "O 2.33, O 2.40, O 2.43, O 2.89, O 3.02, O 3.04, O 3.05, O 3.10, O 3.30", "guest's_Bader_charge_e": 2.36, "cell's_moment_μB": 0, "film's_strain_energy_eV": 4.43, "atoms_within_3.6_Å_of_the_guest_xyz": "O -0.06 1.55 -1.74; O -0.35 -1.89 -1.43; O 2.35 -0.62 0.14; O -2.40 0.27 -1.58; O 1.99 1.34 1.84; O -1.06 0.89 2.71; O -0.51 2.79 1.13; O -2.34 -1.03 1.76; O -0.03 -1.40 2.99; Si 3.13 0.44 1.11; Si -1.46 -0.62 3.08"}, "highest_top": {"distance_from_the_lowest_site_Å": 0.8, "film's_bonds_changed_since_then": {"broken": {"Ti–O": 4}, "made": {"Ti–O": 5}}, "neighbours_Å": "O 2.40, O 2.47, O 2.52, O 2.59, O 2.75, O 2.93, O 3.06", "guest's_Bader_charge_e": 2.35, "cell's_moment_μB": 0, "film's_strain_energy_eV": 6.07, "atoms_within_3.6_Å_of_the_guest_xyz": "O -0.89 -1.63 -1.52; O 1.76 1.00 1.41; O 2.25 -1.15 0.11; O -0.70 1.10 -2.24; O -1.67 0.89 2.00; O -0.62 -1.34 2.53; O -0.90 2.84 0.71; Si 3.01 0.02 1.02; Si -2.09 -0.60 2.49; O -2.93 -1.19 1.24; Ti -1.98 -0.14 -2.92; O 2.27 2.39 -1.36; Si -1.25 2.46 2.28"}, "hops": [{"top_eV": 0.91, "neighbours_at_the_top_Å": "O 2.14, O 2.31, O 2.37, O 2.99", "next_site_eV": 0.04, "neighbours_there_Å": "O 2.17, O 2.42, O 2.57, O 2.83, O 2.92, O 3.09, O 3.17, O 3.33", "guest_moves_Å": 0.4, "film's_largest_move_Å": 1.0, "lesser_sites_passed": 1}, {"top_eV": 2.22, "neighbours_at_the_top_Å": "O 2.40, O 2.47, O 2.52, O 2.59, O 2.75, O 2.93, O 3.06", "next_site_eV": 1.72, "neighbours_there_Å": "O 2.24, O 2.60, O 2.62, O 2.62, O 2.75, O 2.88, O 2.89, O 2.97", "guest_moves_Å": 1.3, "film's_largest_move_Å": 1.7, "lesser_sites_passed": 2}, {"top_eV": 2.08, "neighbours_at_the_top_Å": "O 2.23, O 2.32, O 2.43, O 2.58, O 2.69, O 2.76", "next_site_eV": 0.53, "neighbours_there_Å": "O 2.24, O 2.43, O 2.63, O 2.65, O 2.71, O 2.75, O 2.75, O 3.16", "guest_moves_Å": 3.5, "film's_largest_move_Å": 0.6}, {"top_eV": 1.18, "neighbours_at_the_top_Å": "O 2.36, O 2.45, O 2.56, O 2.57, O 2.63, O 2.69, O 2.95, O 3.15, O 3.15", "next_site_eV": 0.74, "neighbours_there_Å": "O 2.42, O 2.50, O 2.65, O 2.71, O 2.72, O 2.74, O 2.78, O 2.85, O 2.89, O 2.89", "guest_moves_Å": 1.5, "film's_largest_move_Å": 1.9, "lesser_sites_passed": 1}, {"top_eV": 1.34, "neighbours_at_the_top_Å": "O 2.42, O 2.49, O 2.49, O 2.49, O 2.57, O 2.62, O 2.77", "next_site_eV": 0.86, "neighbours_there_Å": "O 2.45, O 2.50, O 2.52, O 2.56, O 2.58, O 2.58, O 2.77, O 3.06, O 3.09", "guest_moves_Å": 2.7, "film's_largest_move_Å": 0.9}, {"top_eV": 1.13, "neighbours_at_the_top_Å": "O 2.35, O 2.43, O 2.52, O 2.54, O 2.62, O 2.66, O 3.01, O 3.26", "next_site_eV": 0.17, "neighbours_there_Å": "O 2.46, O 2.50, O 2.59, O 2.61, O 2.70, O 2.72, O 2.77, O 2.86", "guest_moves_Å": 3.1, "film's_largest_move_Å": 1.0, "lesser_sites_passed": 1}], "film's_bonds_changed_at_the_end": {"broken": {"Ti–O": 5}, "made": {"Ti–O": 3}}, "lasting_change_in_the_film_eV": -0.76}}}, "doubts": ["Some of these results are doubtful; see the notes after them."], "notes_on_the_results": {"doubts": ["In the single step over the highest top in cell 2, one of the film's atoms moves 1.1 Å, and the guest only 0.5 Å. That may be what frees the guest, or a lower chain may avoid it."]}, "run_times": ["further relaxations at one charge, in r²SCAN at the searches' cutoff, in our DFT code, 2 runs (109 atoms): 70 to 77 s each on one H100.", "a stretch of the search for hops, in r²SCAN at the searches' cutoff, in our DFT code, 5 runs (109 atoms): 329 to 1,001 s each on one H100.", "searches for saddles and their ends with a learned potential, and not DFT, 4 runs (109 atoms): 250 to 330 s each on one shared H100.", "saddles from proposed paths, in r²SCAN at the searches' cutoff, in our DFT code, 2 runs (109 atoms): 48 to 65 s each on one H100.", "relaxations of the film with the guest taken out, in r²SCAN at the searches' cutoff, in our DFT code, 3 runs (108 atoms): 328 to 547 s each on 4 vCPUs (AMD EPYC 9755).", "single points in r²SCAN, with the search for lower states, in our DFT code, 9 runs (108 to 109 atoms): 165 to 1,002 s each on 8 vCPUs (AMD EPYC 9755, AMD EPYC 9845).", "single points in r²SCAN, then r²SCAN+rVV10, then PBEsol, with the search for lower states, in our DFT code, 6 runs (109 atoms): 161 to 225 s each on 8 vCPUs (AMD EPYC 9755).", "single points in HSE06, then DD-PBE0, with the search for lower states, in our DFT code, 6 runs (109 atoms): 18 to 32 s each on one H100.", "bands that could complete a lower chain, in r²SCAN at the searches' cutoff, in our DFT code (109 atoms): 25 s on one H100."]}